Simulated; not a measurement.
{"property": "formation energy and charge levels of a defect in a 2D semiconductor or insulator", "host": "monolayer GeS (puckered)", "formula": "GeS", "defect": "P on a site of S", "symbol": "P_S", "series": ["Atoms on a site of S, in monolayer GeS, with what is put in changing", "Monolayers with P on the site of an anion, with the host changing"], "method": "Plane-wave PAW DFT in our DFT code, on a free-standing monolayer that repeats only in its plane, with no symmetry and no vibrations. r²SCAN+rVV10 made 86 rough relaxations in a cell of 48 sites at one k-point, from different sites, remade bonds, random moves and net spins, and from the lowest neutral shapes among 120 relaxations in the learned potential PET-MAD and in another. r²SCAN+rVV10 relaxed the lowest few at each charge in the main cell of 100 sites at Γ, and HSE06, which has no dispersion here, relaxed the lowest few of those, and each charge's shape at the next. r²SCAN+rVV10 also tried HSE06's lowest. rev-vdW-DF2 relaxed only r²SCAN+rVV10's lowest, or failing that HSE06's. Each of these three functionals has its own lattice, which is held. Forces were brought under 0.025 eV/Å. The charges from −2 to +2 were tried. The screened hybrid is a single point on HSE06's structure. It is r²SCAN with a share of exact exchange that follows the sheet's calculated screening, from 12% at short range to 100% at long range. Spin–orbit coupling is only in the values that name it, which are single points with any moment along the normal. Each listed charge's lowest state in the main cell was tested by our DFT code's search for lower electronic states. A charged cell is corrected to a lone defect by our own form of the dielectric-slab correction (after Komsa and others, Phys. Rev. X 4, 031044), with r²SCAN+rVV10's static polarisabilities and the far atoms' potentials.", "lab_check_and_known_error": "This kind missed its lab check for levels, sites and ionisation energies, and passed it for the type of doping. The levels were measured by tunnelling in Mo and W dichalcogenides on substrates, while these sheets are free, and are themselves uncertain by 0.1 to 0.35 eV. With spin–orbit shifts added, HSE06's one-electron levels missed 21 measured depths by 0.30 eV on average (14% of the gap, against a mark of 10%), mostly by being shallower, and ordered 87% of clearly different pairs rightly. Its charge transition levels missed 12 by 0.29 eV (15%), the screened hybrid's by 0.27 (14%), and both ordered only 55% rightly. HSE06 had the measured type of doping in 24 of 26 cases, and the site, shape or spin in 10 of 14, some of them measured on thicker crystals, and two hosts' ionisation energies missed by 3% on average. Before doubtful measurements were set aside those were 25 of 29, 10 of 15 and, for three hosts, 6%. No formation energy was checked against a measurement. In r²SCAN+rVV10, and mostly in Mo and W dichalcogenides, a cell about twice as large moved formation energies and levels by 0.02 eV on average (under 1% of the mean energy or gap), though a shallow carrier's can move by 0.2. In that functional VASP repeated 49 formation energies to 0.02 eV on average (0.7% of their mean size), and 99 levels to under 0.01 eV (0.3% of the gap). In 59 cases from across this kind, a search with three times the starts found an HSE06 state that was over 0.1 eV lower (4% of a typical gap) at 10 of 195 charges, by up to 0.85 eV, though at none in a Mo or W dichalcogenide.", "definitions": "A defect counts as named while its guests stay near their sites and no other atom leaves its own by most of a bond. Other defects of the same atoms, such as swaps, weren't searched in full. Charge transition levels are thermodynamic, between the lowest shapes and spins found at each charge, and include the weakly screened energy of charging a sheet in vacuum. Of the band gaps, only the screened hybrid's and G₀W₀'s have that energy too, so a level just beyond another method's edge (a negative depth) can be inside a free sheet's gap. The screened hybrid's depths can be a few tenths of an eV too large, as its gap is mostly wider than G₀W₀'s and lacks spin–orbit coupling. A substrate or a dielectric would narrow the gap, and make donors and acceptors shallower. A carrier spreads over the cell if its mean weight on the outer half of the atoms is over 60% of that on all. A charge that is only such a carrier isn't counted, and a method that doesn't hold a charge has no value for its levels. A defect that is positive at mid-gap acts as a donor, and one that is negative as an acceptor, while a neutral one may still be a deep trap. There two charges are given where a level lies within 0.1 eV, and a neutral defect's spread carrier counts as given up. The screening length is 2π times the in-plane polarisability. One-electron levels are Kohn–Sham eigenvalues above that method's valence band, aligned by the far atoms with no charge correction. They're among the ten bands on either side of the last filled one, less those that spread over the cell. Without spin or spin–orbit coupling each holds two electrons. HSE06's solid reservoirs have r²SCAN+rVV10's cells, which are scaled to its own minimum unless they hold layers, chains or molecules. In a limit that is rich in one of the host's elements, the monolayer sets the other's, and no further compound is considered. A method in which the monolayer is unstable against its elements has no such limits. Heights count from the bent sheet, and nearest atoms are in Å from the defect's middle, with z along the normal. Moments are Hirshfeld's. A small v is a vacancy.", "notes": ["At the charge +2, r²SCAN+rVV10 didn't hold a further hole at the defect.", "At the charge -2, r²SCAN+rVV10 didn't hold a further electron at the defect."], "host_values": {"lattice_constants_Å": {"HSE06": [3.543, 4.653], "r²SCAN+rVV10": [3.533, 4.606], "rev-vdW-DF2": [3.67, 4.376]}, "bonds_in_HSE06_Å": {"Ge–S": [2.4, 2.41]}, "band_gap_eV": {"HSE06": 2.46, "screened hybrid": 3.46, "r²SCAN+rVV10": 1.98, "rev-vdW-DF2": 1.65, "r²SCAN+rVV10 with spin–orbit coupling": 1.96, "G₀W₀ from r²SCAN, on HSE06's structure": 3.44}, "valence_band_from_the_vacuum_eV": {"HSE06": -5.59, "screened hybrid": -6.14, "r²SCAN+rVV10": -5.34, "rev-vdW-DF2": -5.16, "r²SCAN+rVV10 with spin–orbit coupling": -5.34}, "static_screening_length_in_r²SCAN+rVV10_Å": 34.8, "carriers_trapped_by_the_perfect_sheet": {"about": "In the same cells and methods, the sheet with no defect was searched for a pair of holes or of electrons that traps itself, from joined atoms and broken bonds, and in HSE06 for a single carrier, from a few distortions. A positive depth means that they are lower trapped than in the band, and a negative one that the state is metastable. No barrier to trapping was calculated, and none of this was checked against a measurement.", "states": [{"carriers": "an electron", "structure_in_HSE06": "No bond is made or broken. The sheet bends by 0.1 Å across the cell. The largest moment is 0.28 μB, on Ge.", "transition": "(0/-1)", "below_the_conduction_band_eV": {"HSE06": -0.33, "screened hybrid": 0.19}}, {"carriers": "two electrons", "structure_in_HSE06": "One S lies 0.87 Å outwards and 0.64 Å sideways from a site of S, with 2 Ge at 2.31 Å. From it, that site's other neighbours are 1 Ge at 3.06 Å. Of the host's atoms, these have drawn apart: Ge–S from 2.41 to 3.12 Å and Ge–S from 2.41 to 3.13 Å. The sheet bends by 0.4 Å across the cell.", "transition": "(0/-2)", "below_the_conduction_band_eV": {"HSE06": -0.29, "screened hybrid": 0.2, "r²SCAN+rVV10": -0.5}}, {"carriers": "a hole", "structure_in_HSE06": "No bond is made or broken. The sheet bends by 0.2 Å across the cell. The largest moment is 0.40 μB, on Ge.", "transition": "(+1/0)", "above_the_valence_band_eV": {"HSE06": -0.45, "screened hybrid": 0.01}}, {"carriers": "two holes", "structure_in_HSE06": "One S lies 0.40 Å outwards and 1.13 Å sideways from a site of S, with 3 Ge at 2.27, 2.50 and 2.58 Å. From it, that site's other neighbours are 1 Ge at 4.03 Å. The sheet bends by 0.5 Å across the cell.", "transition": "(+2/0)", "above_the_valence_band_eV": {"HSE06": -0.61, "screened hybrid": -0.24, "r²SCAN+rVV10": -0.97}}]}, "formation_energy_eV_per_formula_unit": {"HSE06": -0.44, "r²SCAN+rVV10": -0.32, "rev-vdW-DF2": -0.46}}, "formation_energy_when_neutral_eV": {"from black P and α-S": {"HSE06": 1.77, "r²SCAN+rVV10": 1.74, "rev-vdW-DF2": 1.68}, "on the two limits": "They are lower bounds, since a guest's own compounds with the host's elements may form first, which can raise them by several eV.", "Ge-rich, with P from black P": {"HSE06": 1.33, "r²SCAN+rVV10": 1.42, "rev-vdW-DF2": 1.22}, "S-rich, with P from black P": {"HSE06": 1.77, "r²SCAN+rVV10": 1.74, "rev-vdW-DF2": 1.68}}, "charge_with_the_Fermi_level_at_mid_gap": {"HSE06": "-1", "screened hybrid": "-1", "r²SCAN+rVV10": "-1", "rev-vdW-DF2": "-1"}, "charges_stable_within_the_gap": {"HSE06": [1, 0, -1], "screened hybrid": [1, 0, -1]}, "charge_transition_levels": [{"transition": "(+1/0)", "from_the_vacuum_eV": {"HSE06": -5.27, "screened hybrid": -5.5, "r²SCAN+rVV10": -5.48, "rev-vdW-DF2": -5.17, "r²SCAN+rVV10 with spin–orbit coupling": -5.48}, "above_the_valence_band_eV": {"HSE06": 0.32, "screened hybrid": 0.64, "r²SCAN+rVV10": -0.14, "rev-vdW-DF2": -0.01, "r²SCAN+rVV10 with spin–orbit coupling": -0.14}, "below_the_conduction_band_eV": {"HSE06": 2.14, "screened hybrid": 2.82, "r²SCAN+rVV10": 2.12, "rev-vdW-DF2": 1.67, "r²SCAN+rVV10 with spin–orbit coupling": 2.1}}, {"transition": "(0/-1)", "from_the_vacuum_eV": {"HSE06": -4.53, "screened hybrid": -4.57, "r²SCAN+rVV10": -4.51, "rev-vdW-DF2": -4.46, "r²SCAN+rVV10 with spin–orbit coupling": -4.51}, "above_the_valence_band_eV": {"HSE06": 1.06, "screened hybrid": 1.57, "r²SCAN+rVV10": 0.83, "rev-vdW-DF2": 0.69, "r²SCAN+rVV10 with spin–orbit coupling": 0.83}, "below_the_conduction_band_eV": {"HSE06": 1.4, "screened hybrid": 1.89, "r²SCAN+rVV10": 1.15, "rev-vdW-DF2": 0.96, "r²SCAN+rVV10 with spin–orbit coupling": 1.13}}], "agreement_of_the_methods": "HSE06, r²SCAN+rVV10 and rev-vdW-DF2 agree on the sign of the formation energy from the elements, and span 0.09 eV, or 5% of the largest. HSE06, screened hybrid, r²SCAN+rVV10 and rev-vdW-DF2 agree on its charge at mid-gap. From the vacuum, the 4 functionals' (+1/0) levels span 0.33 eV, or 13% of HSE06's gap. From the vacuum, the 4 functionals' (0/-1) levels span 0.11 eV, or 4% of HSE06's gap.", "states": [{"charge": 1, "method": "HSE06", "net_spin_μB": 0, "structure": "One P lies 0.68 Å inwards and 0.44 Å sideways from a site of S, with 1 S at 2.14 Å and 3 Ge at 2.41 and 2.47 (×2) Å. Of the host's atoms, these have drawn apart: Ge–S from 2.41 to 3.45 Å. The sheet bends by 0.3 Å across the cell.", "Bader_charges_e": ["P -0.27"], "one_electron_levels_in_the_gap_eV": {"HSE06": ["1.88: empty, 65% on Ge, 31% on S, 5% on P"], "r²SCAN+rVV10 with spin–orbit coupling": ["1.36 (×2): empty"]}, "charge_correction_eV": 0.65, "nearest_atoms": ["P 0.00 0.00 0.22", "S 1.17 1.53 -0.70", "Ge 1.77 0.92 1.58", "Ge -0.07 -1.38 -1.82", "Ge -1.92 1.33 1.04", "S -2.02 2.21 -1.19", "S -3.58 -0.39 0.75", "Ge -1.83 -3.45 1.09", "Ge 1.65 -3.45 1.09", "S 1.74 -2.82 -1.23", "S 3.54 -0.48 0.92", "S -1.87 -2.82 -1.23"], "next_states_found": [{"higher_by_eV": {"HSE06": 0.3}, "net_spin_μB": 0, "structure": "One P lies 0.23 Å inwards and 0.38 Å sideways from a site of S, with 3 Ge at 2.41 and 2.48 (×2) Å. The sheet bends by 0.5 Å across the cell."}, {"higher_by_eV": {"HSE06": 0.31}, "net_spin_μB": 0, "structure": "One P lies 0.25 Å outwards and 0.10 Å sideways from a site of S, with 3 Ge at 2.19, 2.46 and 2.60 Å. Around a taken site of S, Ge–Ge has closed from 3.91 to 3.15 Å. The sheet bends by 0.3 Å across the cell."}]}, {"charge": 0, "method": "HSE06", "net_spin_μB": 1, "structure": "One P lies 0.06 Å inwards and 0.08 Å sideways from a site of S, with 3 Ge at 2.34 and 2.42 (×2) Å. The sheet bends by 0.2 Å across the cell.", "largest_moments_μB": ["P 0.40", "Ge 0.25"], "Bader_charges_e": ["P -0.70"], "one_electron_levels_in_the_gap_eV": {"HSE06": ["1.06: down, empty, 42% on Ge, 35% on P, 23% on S"], "r²SCAN+rVV10 with spin–orbit coupling": ["0.08: filled", "0.58: empty"]}, "nearest_atoms": ["P 0.00 0.00 0.88", "Ge 0.00 -0.76 -1.33", "Ge 1.80 1.55 1.34", "Ge -1.80 1.56 1.34", "Ge 1.77 -2.87 1.10", "Ge -1.77 -2.87 1.10", "S 1.77 2.40 -0.92", "S -1.77 2.40 -0.92", "S 3.58 -0.01 0.89", "S -3.58 -0.01 0.89", "S 1.80 -2.27 -1.23", "S -1.80 -2.27 -1.23"], "next_states_found": [{"higher_by_eV": {"HSE06": 0.12}, "net_spin_μB": 1, "structure": "One P lies 0.17 Å outwards and 0.11 Å sideways from a site of S, with 3 Ge at 2.30, 2.42 and 2.45 Å."}]}, {"charge": -1, "method": "HSE06", "net_spin_μB": 0, "structure": "One P lies 0.07 Å outwards and 0.24 Å sideways from a site of S, with 3 Ge at 2.39 Å.", "Bader_charges_e": ["P -0.88"], "one_electron_levels_in_the_gap_eV": {"HSE06": ["0.20: filled, 46% on Ge, 34% on S, 19% on P", "0.44: filled, 41% on Ge, 32% on S, 27% on P"], "r²SCAN+rVV10 with spin–orbit coupling": ["0.19 (×2): filled", "0.42 (×2): filled"]}, "charge_correction_eV": 0.67, "nearest_atoms": ["P 0.00 0.00 1.03", "Ge 1.72 1.64 1.33", "Ge -1.72 1.63 1.33", "Ge 0.00 -0.47 -1.30", "Ge 1.78 -2.69 1.19", "Ge -1.78 -2.69 1.19", "S -1.77 2.53 -0.96", "S 1.77 2.53 -0.96", "S 1.80 -2.15 -1.13", "S -1.81 -2.15 -1.13", "S 3.58 0.13 0.92", "S -3.57 0.13 0.92"]}], "lowest_neutral_shapes_of_the_search": [{"method": "r²SCAN+rVV10, roughly, in the small cell", "above_the_lowest_eV": 0.0, "net_spin_μB": 1, "structure": "One P lies on a site of S, with 3 Ge at 2.33 and 2.41 (×2) Å."}, {"method": "r²SCAN+rVV10, roughly, in the small cell", "above_the_lowest_eV": 0.65, "net_spin_μB": 1, "structure": "One Ge lies 1.17 Å inwards and 0.95 Å sideways from a site of Ge, with 2 S at 2.19 and 2.34 Å, 1 P at 2.29 Å and 1 Ge at 2.69 Å. One S lies 0.89 Å outwards and 0.67 Å sideways from a site of S, with 2 Ge at 2.19 and 2.36 Å. From it, that site's other neighbours are 1 Ge at 3.90 Å. One P lies 0.46 Å outwards and 0.13 Å sideways from a site of S, with 3 Ge at 2.29, 2.37 and 2.39 Å. The sheet bends by 0.2 Å across the cell."}, {"method": "r²SCAN+rVV10, roughly, in the small cell", "above_the_lowest_eV": 1.01, "net_spin_μB": 1, "structure": "One P lies 0.42 Å inwards and 1.16 Å sideways from a site of S, with 1 S at 2.15 Å and 2 Ge at 2.32 and 2.45 Å. From it, that site's other neighbours are 1 Ge at 3.24 Å. Of the host's atoms, these have drawn together: Ge–Ge from 3.90 to 2.60 Å. Of the host's atoms, these have drawn apart: Ge–S from 2.41 to 3.25 Å. The sheet bends by 0.4 Å across the cell."}], "run_times": ["r²SCAN+rVV10 single point in our DFT code (48 atoms): 17 s on 4 vCPUs (AMD EPYC).", "r²SCAN+rVV10 rough relaxations of the search, up to eight in turn, in our DFT code, 21 runs (48 atoms): 63 to 3,117 s each on 4 vCPUs (AMD EPYC, Intel Xeon).", "relaxations with a learned potential, and not DFT (48 atoms): 8 s on one shared H100.", "relaxations with the learned potential PET-MAD, and not DFT (48 atoms): 76 s on 16 vCPUs (AMD EPYC).", "r²SCAN+rVV10 single point in our DFT code, 5 runs (100 atoms): 32 to 87 s each on 16 vCPUs (AMD EPYC, Intel Xeon).", "r²SCAN+rVV10 relaxation in our DFT code, 13 runs (100 atoms): 65 to 1,198 s each on 16 vCPUs (AMD EPYC, Intel Xeon).", "HSE06 single point in our DFT code (100 atoms): 12 s on one H200.", "HSE06 relaxation in our DFT code, 11 runs (100 atoms): 14 to 35 s each on one H100.", "HSE06 search for a lower electronic state in our DFT code, 3 runs (100 atoms): 25 to 35 s each on one H100.", "r²SCAN+rVV10 search for a lower electronic state in our DFT code, 3 runs (100 atoms): 83 to 299 s each on 16 vCPUs (AMD EPYC, Intel Xeon).", "screened hybrid single point in our DFT code (100 atoms): 23 s on one H200.", "screened hybrid single point with a search for a lower electronic state in our DFT code, 3 runs (100 atoms): 34 to 108 s each on one H100.", "rev-vdW-DF2 single point in our DFT code (100 atoms): 49 s on 16 vCPUs (Intel Xeon).", "rev-vdW-DF2 relaxation with a search for a lower electronic state in our DFT code, 3 runs (100 atoms): 70 to 349 s each on 16 vCPUs (AMD EPYC, Intel Xeon).", "r²SCAN+rVV10 spin–orbit single point in our DFT code (100 atoms): 9 s on one H200.", "r²SCAN+rVV10 spin–orbit single point with a search for a lower electronic state in our DFT code, 3 runs (100 atoms): 13 to 24 s each on one H100."]}